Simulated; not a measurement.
{"title": "The binding of Cl–Cl pairs in Ru", "host": {"structure": "hexagonal close-packed", "space_group": "P6_3/mmc (194)", "sites_in_the_supercell": 96, "its_shortest_side_Å": 10.8}, "method": "Plane-wave PAW DFT in VASP 6.6.1, at 0 K and with no zero-point energy, in one periodic supercell of the ideal crystal. The learned potential PET-MAD proposed starts, and r²SCAN relaxed them. PBEsol and RPBE are single points on those structures, scaled to each one's own volume, and might themselves prefer others. All three share r²SCAN's corrections for a denser k-mesh and for elastic images. Relaxations were at a fixed lattice, at 420 eV on a 3×3×2 shifted mesh. The pairs' began shaken, and any symmetry that they nearly ended with was then made exact. The guests' values are from final single points at 500 eV, on a 4×4×4 shifted mesh, with Gaussian smearing of 0.2 eV extrapolated to none. The denser mesh is 6×6×6 shifted, with r²SCAN's density held, so VASP warns of its stress and forces, which aren't used. The ratios of the host's axes are r²SCAN's in our DFT code, another code. The potential relaxed 38 placings of the pair, and r²SCAN 5 of those: the nearest few, and the potential's lowest. So a lower form, or a bound one further apart, can have been missed. Sites are compared without the correction for images, with a replaced atom going to the bulk. No run with a guest had spin.", "definitions": "A binding energy is the total energy of the two lone guests' cells, less that of the pair's cell and the perfect one, so it's positive where they attract. It's corrected for each cell's elastic energy with its periodic images, by point dipoles in an anisotropic continuum, from r²SCAN's stresses and stiffness in all three methods. Each guest is on the site that r²SCAN found lowest for it alone, of those listed as tried, and may shift in a pair. Only the lowest place of each sort is given, and another, such as a second kind of void, can lie within 0.03 eV. The host lacks only the atoms that the guests replace. No further vacancy, antisite or third guest takes part, and nothing precipitates, though any of those may lie far lower. Spins are collinear, with no spin–orbit coupling. A relaxation volume is that by which the free crystal would swell, and a moment is that in the atom's own sphere. A guest's neighbours are the host's atoms up to 0.35 Å beyond its nearest. A lone guest's offset of under 0.1 Å from its site may only be left from a shaken start.", "lab_check": "Pairs of two substitutional guests narrowly missed one of our marks against measurements. For five first-neighbour pairs of In in Cu and Ag, measured by perturbed angular correlation (tabulated by Baumvol et al., Phys. Rev. B 22, 5115), r²SCAN's mean error is 0.032 eV, or 29% of their mean binding, where the mark was 30%. But its mean error in their differences is 78% of the mean difference, where the mark was 70%. The sign is right in those five, and in five of six others of In in Ag (measured by Sternik and Królas). The sixth, In–Mn, attracts in the lab, while r²SCAN finds next to no binding. No other host, and no non-metal guest, was checked.", "known_errors": "The cell's size is probably the largest error. Going from 108 to 256 atoms moved r²SCAN's binding energy of the closest pair by 0.004 eV (2%) for Al–Al in Cu and 0.005 (10%) for Cu–Cu in Al, but by 0.08 (48%) for Ti–O in Al, whose greatest fell by 0.06 (60%). So one of under about 0.1 eV may be the cell's, even where the methods agree. Relaxing at the coarser settings can leave 0.02 eV, which is 20% of a weak binding of 0.1 eV. In five cases, denser meshes moved r²SCAN's by up to 0.024 eV (at most 14% of a case's largest), and the other two methods', with the shared correction, by up to 0.04 (at most 42%). In two, a higher cutoff with harder datasets moved them by up to 0.008 eV (5%). Those tests moved a lone guest's relaxation volume by up to 1.3 Å³ (20%). A harder search with the same potential, from another seed, found no lower pair in 6 of 6 cases. All these tests were in Al or Cu, but for one of the self-consistent mesh in Mo. Halving the smearing moves a binding energy by 0.005 eV on average (5% of a weak one), and by up to 0.025. No second code has repeated these values.", "host's_volume_per_atom_Å³": {"r²SCAN": 13.56, "PBEsol": 13.33, "RPBE": 13.97}, "lone_guests_in_r²SCAN": {"Cl": {"site": "off-centre in a vacancy of Ru", "other_sites_tried_eV_above_it": {"between the sites": 3.17}, "neighbours_Å": "3 Ru at 2.30", "off_its_site_Å": 0.55, "Bader_charge": -0.47, "relaxation_volume_Å³": 4.3, "principal_elastic_dipoles_eV": [8.0, 8.0, 11.4]}}, "pairs": [{"distance_Å": 2.75, "binding_energy_eV": {"r²SCAN": 1.112, "PBEsol": 0.995, "RPBE": 0.961}, "of_which_the_corrections_eV": {"for_images": 0.01, "to_the_densest_mesh": -0.03}, "r²SCAN": {"their_sites'_distance_Å": 2.65, "shared_neighbours": 0, "change_in_relaxation_volume_Å³": -1.0, "host's_largest_move_Å": 0.09, "first Cl": {"neighbours_Å": "2 Ru at 2.28, 2 Ru at 2.37", "off_its_site_Å": 0.69, "Bader_charge": -0.5}, "second Cl": {"neighbours_Å": "2 Ru at 2.38, 2 Ru at 2.60", "off_its_site_Å": 0.59, "Bader_charge": -0.5}}}, {"distance_Å": 2.81, "binding_energy_eV": {"r²SCAN": 1.209, "PBEsol": 1.091, "RPBE": 1.067}, "of_which_the_corrections_eV": {"for_images": 0.017, "to_the_densest_mesh": -0.041}, "r²SCAN": {"their_sites'_distance_Å": 2.65, "shared_neighbours": 0, "change_in_relaxation_volume_Å³": -0.1, "host's_largest_move_Å": 0.11, "first Cl": {"neighbours_Å": "2 Ru at 2.32, 2 Ru at 2.41", "off_its_site_Å": 0.61, "Bader_charge": -0.48}, "second Cl": {"neighbours_Å": "2 Ru at 2.32, 2 Ru at 2.41", "off_its_site_Å": 0.61, "Bader_charge": -0.48}}}, {"distance_Å": 2.84, "binding_energy_eV": {"r²SCAN": 1.143, "PBEsol": 1.03, "RPBE": 1.024}, "of_which_the_corrections_eV": {"for_images": 0.017, "to_the_densest_mesh": -0.011}, "r²SCAN": {"their_sites'_distance_Å": 2.71, "shared_neighbours": 0, "change_in_relaxation_volume_Å³": 0.0, "host's_largest_move_Å": 0.13, "first Cl": {"neighbours_Å": "1 Ru at 2.30, 1 Ru at 2.31, 1 Ru at 2.32", "off_its_site_Å": 0.56, "Bader_charge": -0.48}, "second Cl": {"neighbours_Å": "1 Ru at 2.30, 1 Ru at 2.31, 1 Ru at 2.32", "off_its_site_Å": 0.56, "Bader_charge": -0.48}}}, {"distance_Å": 3.22, "binding_energy_eV": {"r²SCAN": 0.168, "PBEsol": 0.122, "RPBE": 0.14}, "of_which_the_corrections_eV": {"for_images": 0.018, "to_the_densest_mesh": -0.012}, "r²SCAN": {"their_sites'_distance_Å": 3.79, "shared_neighbours": 0, "change_in_relaxation_volume_Å³": 0.2, "host's_largest_move_Å": 0.13, "first Cl": {"neighbours_Å": "1 Ru at 2.29, 2 Ru at 2.30", "off_its_site_Å": 0.59, "Bader_charge": -0.48}, "second Cl": {"neighbours_Å": "1 Ru at 2.29, 2 Ru at 2.30", "off_its_site_Å": 0.59, "Bader_charge": -0.48}}}, {"distance_Å": 4.21, "binding_energy_eV": {"r²SCAN": 0.05, "PBEsol": 0.015, "RPBE": 0.038}, "of_which_the_corrections_eV": {"for_images": 0.023, "to_the_densest_mesh": -0.016}, "r²SCAN": {"their_sites'_distance_Å": 4.27, "shared_neighbours": 0, "change_in_relaxation_volume_Å³": 0.7, "host's_largest_move_Å": 0.1, "first Cl": {"neighbours_Å": "3 Ru at 2.26", "off_its_site_Å": 0.63, "Bader_charge": -0.46}, "second Cl": {"neighbours_Å": "3 Ru at 2.29", "off_its_site_Å": 0.57, "Bader_charge": -0.47}}}], "greatest_binding_energy_of_these_eV": {"r²SCAN": 1.209, "PBEsol": 1.091, "RPBE": 1.067}, "the_methods'_agreement": {"r²SCAN's_lowest_form_within_0.15_Å_of_the_closest": "attracts in r²SCAN, PBEsol and RPBE", "each_method's_lowest_form": "attracts in r²SCAN, PBEsol and RPBE", "methods_that_prefer_another_form_than_r²SCAN's_by_over_0.02_eV": "none"}, "pairing_constant": {"about": "The number of pairs over the product of the lone guests' numbers, all three counted per host atom, in a dilute solution at equilibrium. It's summed over the listed forms that bind, each by its number of orientations, and has no vibrational or magnetic entropy, so it's good only to an order of magnitude at best. It's less sure where a lone guest rattles on its site, as F does in Cu, whose 24 orientations could as well count as one. The guests may not move fast enough to reach it.", "log10_at_100_°C": {"r²SCAN": 16.3, "PBEsol": 14.8, "RPBE": 14.5}, "log10_at_400_°C": {"r²SCAN": 9.2, "PBEsol": 8.4, "RPBE": 8.2}}, "atoms_near_r²SCAN's_lowest_pair_Å": "Cl 0.00 0.00 0.00; Cl 2.14 -1.24 -1.32; Ru 0.39 1.44 -1.79; Ru 1.75 -2.67 0.46; Ru 3.19 -0.18 0.46; Ru -1.05 -1.05 -1.79; Ru -0.97 2.17 0.42; Ru 3.11 -3.41 -1.75; Ru 4.51 -0.99 -1.75; Ru -2.36 -0.25 0.42; Ru 1.80 2.17 0.41; Ru 3.12 1.41 -1.74; Ru -0.98 -2.65 0.41; Ru 0.34 -3.41 -1.74; Ru 0.41 1.34 2.58; Ru 1.73 -2.58 -3.91; Ru 3.10 -0.21 -3.91; Ru -0.95 -1.03 2.58; Ru 4.46 -2.58 0.43; Ru -2.32 1.34 -1.75; Ru 1.75 -1.01 2.59; Ru 0.40 -0.23 -3.91", "doubts": ["Each guest replaces an atom of its own. The two weren't tried in place of a single atom, which may be lower.", "Some of these results are doubtful; see the notes after them."], "notes_on_the_results": {"doubts": ["Alone, Cl is in effect an interstitial bound to a vacancy, so part of a binding may be to the vacancy."]}, "run_times": ["a reference's energy against its size, by r²SCAN in VASP (2 atoms): 155 s on 32 vCPUs (AMD EPYC).", "a reference's energy against its size, by PBEsol in VASP (2 atoms): 89 s on 32 vCPUs (AMD EPYC).", "a reference's energy against its size, by RPBE in VASP (2 atoms): 108 s on 32 vCPUs (AMD EPYC).", "a relaxation by r²SCAN at the quick settings, in VASP, 11 runs (96 to 97 atoms): 1,445 to 7,578 s each on 32 vCPUs (AMD EPYC, Intel Xeon).", "the strained host, for its stiffness, by r²SCAN in VASP, 6 runs (2 atoms): 556 to 1,048 s each on 32 vCPUs (AMD EPYC).", "tests of the perfect cell for a distortion and a moment, by r²SCAN in VASP (96 atoms): 9,716 s on 32 vCPUs (AMD EPYC).", "a single point by r²SCAN at the final settings, and on a denser mesh with its density held, in VASP, 9 runs (96 to 97 atoms): 3,506 to 19,221 s each on 32 vCPUs (AMD EPYC, Intel Xeon).", "a search with the learned potential PET-MAD, 5 runs: 31 to 186 s each on 8 vCPUs (AMD EPYC, Intel Xeon).", "a single point by PBEsol at the final settings, in VASP, 7 runs (96 atoms): 826 to 2,655 s each on 32 vCPUs (AMD EPYC, Intel Xeon).", "a single point by RPBE at the final settings, in VASP, 7 runs (96 atoms): 623 to 4,847 s each on 32 vCPUs (AMD EPYC, Intel Xeon)."]}